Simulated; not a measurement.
{"formula": "VOF3", "space_group": "Cm", "property": "relaxed structure and formation energy", "method": {"name": "r²SCAN+rVV10", "program": "dft", "known_error": "On layered crystals in our tests, it missed measured formation enthalpies by 0.08 eV per atom and volumes by 1.9% on average; but in 131 F-rich crystals, r²SCAN+rVV10, mostly without a U, made every volume smaller than the measured one, by 6% on average. Its competing phases and elements may have used any of our builds. Put on one zero, their energies agreed within 0.13 meV per atom in nine of ten, but about one magnetic run in fifty ended in another state."}, "notes": ["The hull is built from a list of measured and predicted phases of these elements, in the same method. Most of those were relaxed by a learned potential and then loosely by DFT, which in a few left the potential's cell as it was.", "In our tests the cohesive energies of 22 transition metals missed by 0.4 eV per atom on average, and a compound carries its elements' errors in proportion.", "A label such as V1 counts that element's sites, in the structure's order.", "The formation energy is relative to bcc V, O₂ molecules and F₂ molecules.", "In our tests on thirteen oxides of pentavalent V, the gap in r²SCAN was from 13% narrower than the measured one to 30% wider, and more often wider."], "values": {"formation_energy_eV_per_atom": -2.875, "energy_above_hull_meV_per_atom": 17, "cohesive_energy_eV_per_atom": 4.96, "band_gap_eV": 3.37, "gap_is_direct": true, "least_direct_gap_eV": 3.37, "density_g_per_cm3": 3.41, "volume_Å3_per_atom": 12.07, "magnetic_order": "none", "dimensions_of_bonding": 2, "is_polar": true, "nearest_neighbours_Å": {"V–O": 1.56, "V–F": 1.73}, "neighbours": {"V1": "1 O at 1.59 Å and 4 F (2 at 1.74, 1 at 1.76 and 1 at 2.05 Å) [VOF₄ square pyramid]", "V2": "2 O at 1.61 and 2.15 Å and 4 F (2 at 1.73, 1 at 1.74 and 1 at 2.34 Å) [VO₂F₄ octahedron, uneven bonds, angles 76 to 103°]", "V3": "2 O at 1.56 and 2.02 Å and 3 F (2 at 1.74 and 1 at 1.86 Å) [VO₂F₃ square pyramid]", "V4": "1 O at 1.56 Å and 4 F (2 at 1.74, 1 at 1.84 and 1 at 2.01 Å) [VOF₄ square pyramid]", "O1 and O2": "2 V (1 at 1.59 to 1.61 and 1 at 2.02 to 2.15 Å) (170 to 172° apart)", "O3 and O4": "1 V at 1.56 Å", "F1": "2 V at 1.76 and 2.34 Å (166° apart)", "F2, F5, F6, F7 and F8": "1 V at 1.73 to 1.74 Å", "F3 and F4": "2 V at 1.84 to 2.05 Å (158 to 164° apart)"}, "shortest_distances_of_other_pairs_Å": {"V–V": 3.62}, "lowest_mixture_of_other_formulas": [{"formula": "V6O5F19", "space_group": "P1", "share_of_atoms": 0.857, "formation_energy_eV_per_atom": -2.917, "structure_is_from": "the Materials Project"}, {"formula": "V2O3F4", "space_group": "C2/c", "share_of_atoms": 0.129, "formation_energy_eV_per_atom": -2.801, "structure_is_from": "our own calculations"}, {"formula": "O2", "space_group": "C2/m", "share_of_atoms": 0.014, "formation_energy_eV_per_atom": -0.068, "structure_is_from": "the Materials Project"}], "energy_above_that_mixture_meV_per_atom": -13}, "measured": ["Measured on VOF3 (phase not stated): density 2.459 g/cm³ (293 K, pycnometry).", "Measured on VOF3 (P21/c): volume 13.02 Å³/atom (183 K, diffraction)."], "structure": {"cell": {"a": 12.159, "b": 7.832, "c": 5.564, "beta": 114.31}, "sites": [["V", "2a", 0, 0, 0], ["V", "2a", 0.2467, 0, 0.6805], ["V", "2a", 0.4959, 0, 0.4853], ["V", "2a", 0.7463, 0, 0.2443], ["O", "2a", 0.0975, 0, 0.2986], ["O", "2a", 0.3477, 0, 0.5644], ["O", "2a", 0.5906, 0, 0.7789], ["O", "2a", 0.8361, 0, 0.5422], ["F", "2a", 0.0897, 0, 0.8193], ["F", "2a", 0.3338, 0, 0.0194], ["F", "2a", 0.5935, 0, 0.3017], ["F", "2a", 0.8498, 0, 0.0795], ["F", "4b", 0.2032, 0.2123, 0.6583], ["F", "4b", 0.209, 0.2862, 0.1666], ["F", "4b", 0.457, 0.2881, 0.9285], ["F", "4b", 0.4576, 0.2132, 0.4072]], "relaxed_in": "r²SCAN+rVV10", "before_relaxation": {"source": "a calculated one from the Materials Project", "space_group": "P1", "cell": {"a": 5.757, "b": 7.634, "c": 7.678, "alpha": 76.43, "beta": 70.79, "gamma": 71.68}, "sites": [["V", "1a", 0, 0, 0], ["V", "1a", 0.1821, 0.2668, 0.2293], ["V", "1a", 0.5253, 0.493, 0.4946], ["V", "1a", 0.7591, 0.7605, 0.7259], ["O", "1a", 0.0255, 0.2062, 0.1168], ["O", "1a", 0.0367, 0.6816, 0.5906], ["O", "1a", 0.2993, 0.8964, 0.9562], ["O", "1a", 0.83, 0.3861, 0.4387], ["F", "1a", 0.1512, 0.508, 0.1547], ["F", "1a", 0.2018, 0.0864, 0.4188], ["F", "1a", 0.3964, 0.3515, 0.4137], ["F", "1a", 0.3969, 0.4158, 0.7334], ["F", "1a", 0.4838, 0.68, 0.3134], ["F", "1a", 0.5005, 0.1904, 0.0926], ["F", "1a", 0.5512, 0.7055, 0.611], ["F", "1a", 0.6603, 0.0018, 0.6451], ["F", "1a", 0.705, 0.5776, 0.9118], ["F", "1a", 0.8571, 0.9113, 0.2328], ["F", "1a", 0.8782, 0.8463, 0.9053], ["F", "1a", 0.9604, 0.1783, 0.8101]]}}, "notes_on_the_results": {"notes": ["DFT reaches this structure both by itself and after a learned potential has taken the relaxation's first steps. No distortion of lower symmetry was looked for, except any that an order of spins or orbitals brings, so the crystal may be unstable against one.", "The crystal's relaxation began in space group P1 with 20 atoms in the primitive cell, and ended within 0.03 Å of the higher symmetry of space group Cm.", "Through its 1 to 2 O and 3 to 4 F, each V shares corners with 2 to 3 V (V–O/F–V 158 to 172°).", "The strongest bonds, judged by their lengths, form layers, and the shortest contact between those is F–F at 2.72 Å.", "The crystal lies 17 meV per atom above another structure of this formula, one from our own calculations in space group P2_1/c. That structure has a formation energy of −2.891 eV per atom and 12.7 Å³ per atom, and is listed with 20 atoms in its primitive cell. On its own mesh of k-points, that structure's gap is 3.8 eV in r²SCAN+rVV10.", "Another structure of this formula, one from the Materials Project in space group P2_1/c, lies 1 meV per atom above the crystal, which counts as a tie, and its volume is about 6% larger.", "No moments survive from a start with parallel spins.", "The band gap is direct, at the zone-boundary point k = (1, 0, −0.5). Here k is in the reciprocal axes of the conventional cell."]}, "run_times": {"relaxation_and_ground_state": ["The learned potential PET-OMat, first guess at the structure, which DFT may not use (20 atoms): 11 s on 4 vCPUs (Intel Xeon).", "r²SCAN+rVV10 single point, 2 runs (20 atoms, 36 k-points, spin-polarised): 14 s each on 16 vCPUs (AMD EPYC).", "r²SCAN+rVV10 relaxation, 5 runs (20 atoms): from 7 s (24 k-points, 2 steps) to 28 s (36 k-points, 10 steps) on 16 vCPUs (AMD EPYC), summing to 74 s.", "r²SCAN+rVV10 single point with band energies, 3 runs (20 atoms, 36 k-points): from 8 s (bands at 24 k-points) to 18 s (bands at 162 k-points) on 16 vCPUs (AMD EPYC), summing to 40 s.", "Together these used 39 vCPU-minutes."]}}